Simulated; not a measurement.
{"formula": "SiS2", "space_group": "I-42d", "property": "shifts of the vibrations at Γ with pressure", "method": {"name": "harmonic modes at Γ, from force constants by perturbation theory in r²SCAN, in cells with 2% less and more volume, with the shape and atoms relaxed", "program": "The DFT code, with our own scripts for the modes and their slopes", "known_error": "In our tests on 14 insulators without moments, half of 62 measured slopes, all under 10 cm⁻¹ per GPa, were met within 0.4, and nine in ten within 1.1."}, "notes": ["A Grüneisen parameter is −d ln ν/d ln V, and a slope is that times the frequency over the bulk modulus, both at zero pressure and 0 K.", "In our tests, two codes' Grüneisen parameters differed by up to 0.15 for lines above 170 cm⁻¹, and mostly by up to 0.4 for those from 90 to 150, and none under 90 was compared. For a line near 90 cm⁻¹ that pressure softens fast, they were −5.9 and −4.4.", "Polar modes are taken at their transverse frequencies.", "The remaining notes are on the crystal's structure and ground state.", "The measured crystal that matches it was made under high pressure, and may be only metastable at normal pressure.", "A real form can lie above another if it is made at high pressure or temperature. DFT can also misrank two forms, as r²SCAN puts rutile above anatase, and hcp Co above bcc.", "The gap in r²SCAN is typically 20 to 30% too narrow, by our tests."], "caution": "The crystal's structure or ground state is in some doubt; see the notes after the results.", "structure": {"cell": {"a": 5.553, "c": 8.7}, "sites": [["Si", "4a", 0, 0, 0], ["S", "8d", 0.2177, 0.25, 0.125]], "relaxed_in": "r²SCAN", "starting_structure": "a measured one from the Crystallography Open Database"}, "values": {"highest_mode_slope_cm-1_per_GPa": 7.5, "highest_mode_gruneisen_parameter": 0.39, "least_gruneisen_parameter_of_modes_from_50_cm-1": -0.08, "modes": [{"frequency_cm-1": 124, "symmetry": "E", "allowed_in": "Raman and infrared", "gruneisen_parameter": 1.3, "slope_cm-1_per_GPa": 5.9, "kinetic_energy_and_motion": "S 96%"}, {"frequency_cm-1": 177, "symmetry": "A2", "allowed_in": "neither Raman nor infrared", "gruneisen_parameter": 0.87, "slope_cm-1_per_GPa": 5.4, "kinetic_energy_and_motion": "S 100%"}, {"frequency_cm-1": 210, "symmetry": "B2", "allowed_in": "Raman and infrared", "gruneisen_parameter": 0.33, "slope_cm-1_per_GPa": 2.4, "kinetic_energy_and_motion": "S 72%, Si 28%"}, {"frequency_cm-1": 245, "symmetry": "E", "allowed_in": "Raman and infrared", "gruneisen_parameter": -0.08, "slope_cm-1_per_GPa": -0.7, "kinetic_energy_and_motion": "S 57%, Si 43%"}, {"frequency_cm-1": 286, "symmetry": "B1", "allowed_in": "Raman", "gruneisen_parameter": 0.22, "slope_cm-1_per_GPa": 2.2, "kinetic_energy_and_motion": "S 67%, Si 33%"}, {"frequency_cm-1": 315, "symmetry": "A1", "allowed_in": "Raman", "gruneisen_parameter": 0.82, "slope_cm-1_per_GPa": 9.0, "kinetic_energy_and_motion": "S 100%"}, {"frequency_cm-1": 416, "symmetry": "A2", "allowed_in": "neither Raman nor infrared", "gruneisen_parameter": 0.19, "slope_cm-1_per_GPa": 2.8, "kinetic_energy_and_motion": "S 100%"}, {"frequency_cm-1": 461, "symmetry": "B2", "allowed_in": "Raman and infrared", "gruneisen_parameter": 0.42, "slope_cm-1_per_GPa": 6.8, "kinetic_energy_and_motion": "S 58%, Si 42%; stretches Si–S"}, {"frequency_cm-1": 486, "symmetry": "B1", "allowed_in": "Raman", "gruneisen_parameter": 0.48, "slope_cm-1_per_GPa": 8.1, "kinetic_energy_and_motion": "Si 67%, S 33%; stretches Si–S"}, {"frequency_cm-1": 496, "symmetry": "E", "allowed_in": "Raman and infrared", "gruneisen_parameter": 0.37, "slope_cm-1_per_GPa": 6.4, "kinetic_energy_and_motion": "Si 54%, S 46%; stretches Si–S"}, {"frequency_cm-1": 546, "symmetry": "E", "allowed_in": "Raman and infrared", "gruneisen_parameter": 0.39, "slope_cm-1_per_GPa": 7.5, "kinetic_energy_and_motion": "Si 68%, S 32%; stretches Si–S"}], "bulk_modulus_GPa": 29, "percent_change_of_axes_for_1_percent_of_volume": {"a": 0.51, "c": -0.03}}, "ground_state": {"method": "r²SCAN", "program": "dft", "energy_above_hull_meV_per_atom": 22, "magnetic_order": "none"}, "notes_on_the_results": {"notes": ["A separate calculation of its harmonic spectrum, by frozen waves, found no imaginary mode at its own wavevectors.", "The remaining notes are on the crystal's structure and ground state.", "The crystal lies 22 meV per atom above another structure of this formula, one built by analogy with a form of GeS₂, in space group P2_1/c, whose strongest bonds, judged by their lengths, form layers."]}, "run_times": {"this_property": ["r²SCAN relaxation in a fixed cell, 5 runs (6 atoms, 7×7×7 k-mesh): from 6 s (1 step) to 12 s (3 steps) on 4 vCPUs (Intel Xeon), summing to 45 s.", "r²SCAN DFPT Γ-point phonons with their ground state, 3 runs (6 atoms, 75 k-points): 15 s each on 4 vCPUs (Intel Xeon), summing to 45 s.", "Together these used 6.0 vCPU-minutes."]}}